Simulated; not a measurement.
{"material": "amorphous C₅₂Si₂₄H₁₉O₅ at 2.405 g/cm³", "nominal_atomic_percent": {"C": 52.0, "H": 19.0, "O": 5.0, "Si": 24.0}, "how_its_cells_were_made": "Learned potentials (NEPs) cooled 6 melts of about 116 atoms (starting temperature 3800 to 4000 K) at 8.3 to 33 K/ps, at the stated density. Of several coolings of each, the amorphous one of lowest energy was annealed by the learned potential PET-MAD. The amorphous ones were 3 from NEP89 and 3 from the NEP fitted to PBEsol. VASP, in r²SCAN+rVV10 without spin, then relaxed each glass's atoms at 0 K. Springs hindered gas molecules from forming while it was hot, and O from bonding to C or H. The density is an input. So fast a quench leaves far more dangling bonds than a real film has, and the composition may really crystallise or unmix.", "cells": 6, "density": {"method": "It's an input.", "g_per_cm3": 2.4}, "pressure": {"method": "The static pressure at that density, in r²SCAN+rVV10 by our DFT code.", "known_error": "It was within 1.5 GPa of VASP's in 19 films. It depends on the quench, and isn't a prediction of a deposited film's stress.", "gpa": 2.2}, "thermal_conductivity": {"method": "Calculated by the harmonic theory of Allen and Feldman, in r²SCAN+rVV10 without spin, by our plane-wave PAW DFT code. That relaxed each cell's atoms again at its volume, to 0.003 eV/Å, and found its force constants by perturbation theory, at 500 eV and the k-point (¼, ¼, ¼). They were interpolated to 4×4×4 wavevectors, with the long-ranged forces of the Born charges. Those forces are left out in cells 1, 2, 3 and 5, where the filled and empty levels at that k-point, which may be a defect's, lie within 0.5 eV, and the levels there are smeared by 0.05 eV. A mode's diffusivity sums its couplings to the others by the heat flux, and we gave that sum's delta function a Gaussian's standard deviation of 2 to 2.1 meV, which is four spacings of the lower half of the modes. The modes have Bose–Einstein statistics, and the structure is frozen at every temperature. Anharmonicity, the long free paths of sound waves, any electrons' heat and a film's interfaces are left out.", "known_error": "It failed its check, and can read far too low. For 17 films of silicon nitride, silicon and carbon at room temperature, it gave a median 0.7 of the measured value, and 0.4 to 1.0 for eight in ten. It told them apart no better than one constant does. Hydrogenated silicon came out at a third of the measured value, and a bulk diamond-like carbon at under a tenth. Three carbon films read 0.8 to 1.5 at room temperature, and 0.4 to 0.9 at 100 K.", "numerical_tests": "In tests on ten networks' cells, more k-points moved the value at 300 K by 1% or less, and the Born charges' forces by up to 3%. Twice the atoms raised silicon's by 11%. VASP's force constants, with our own sum, agreed within about 1% in one cell.", "cautions": ["Some of these results are doubtful; see the notes after them."], "at_300_k_w_per_m_k": 0.923, "its_standard_error_over_the_cells": 0.02, "by_cell_at_300_k_w_per_m_k": {"1": 0.981, "2": 0.886, "3": 0.877, "4": 0.928, "5": 0.928, "6": 0.937}, "thermal_diffusivity_at_300_k_mm2_per_s": 0.478, "by_temperature_w_per_m_k": {"100 K": 0.378, "150 K": 0.585, "200 K": 0.735, "250 K": 0.844, "300 K": 0.923, "400 K": 1.03, "500 K": 1.09, "600 K": 1.12}, "notes_on_the_results": {"cautions": ["In every cell, halving or doubling the Gaussian changes the value at 100 K by 10 to 17%."]}}, "minimum_thermal_conductivity": {"method": "Cahill and Pohl's formula, for comparison, with the speeds of sound from Voigt's averages of VASP's r²SCAN+rVV10 elastic constants. For those a learned potential proposed how the ions follow a strain.", "known_error": "For 17 films, the value at 300 K was a median 0.75 of the measured one, and 0.55 to 1.5 for eight in ten. It told them apart no better than one constant does.", "longitudinal_and_transverse_speeds_km_per_s": [9.47, 5.59], "at_300_k_w_per_m_k": 1.7, "at_high_temperature_w_per_m_k": 2.5}, "thermodynamics": {"method": "Our harmonic sums over the same r²SCAN+rVV10 modes of our DFT code, at constant volume.", "known_error": "They weren't checked against measurements. They leave out anharmonicity, expansion, the glass transition and the configurational entropy.", "heat_capacity_j_per_g_k": {"100 K": 0.186, "150 K": 0.353, "200 K": 0.516, "250 K": 0.667, "300 K": 0.803, "400 K": 1.02, "500 K": 1.18, "600 K": 1.3}, "vibrational_entropy_at_300_k_j_per_k_and_mole_of_atoms": 8.15, "zero_point_energy_mev_per_atom": 157.0}, "vibrations": {"method": "Our sums over the same harmonic r²SCAN+rVV10 modes and Allen–Feldman diffusivities of our DFT code, with the cells pooled. A participation ratio is 1 where all atoms share a mode's energy equally.", "known_error": "They weren't checked against measurements. In four cells of various glasses, VASP's wavenumbers agreed within about 5 cm⁻¹ (root mean square). So small a cell describes the lowest band poorly, and overstates a localised mode's participation ratio.", "columns": ["per cent of the modes", "their mean diffusivity in mm²/s", "per cent of the conductivity at 300 K", "their mean participation ratio at Γ", "per cent of the infrared intensity at Γ, by the Born charges of cells 4 and 6"], "by_wavenumber_per_cm": {"0 to 200": [6.5, 1.089, 32.0, 0.29, 0.7], "200 to 400": [18.6, 0.6, 43.9, 0.33, 5.2], "400 to 600": [16.2, 0.341, 16.6, 0.34, 15.5], "600 to 800": [16.3, 0.171, 5.6, 0.25, 29.7], "800 to 1000": [14.3, 0.082, 1.4, 0.14, 31.9], "1000 to 1200": [10.2, 0.052, 0.4, 0.1, 7.9], "1200 to 1400": [7.6, 0.03, 0.1, 0.07, 3.1], "1400 to 1600": [3.6, 0.024, 0.0, 0.06, 2.1], "1600 to 1800": [0.5, 0.001, 0.0, 0.03, 0.2], "2000 to 2200": [0.3, 0.0, 0.0, 0.01, 0.4], "2200 to 2400": [0.3, 0.0, 0.0, 0.01, 0.5], "2600 to 2800": [0.1, 0.0, 0.0, 0.01, 0.8], "2800 to 3000": [2.1, 0.001, 0.0, 0.01, 1.2], "3000 to 3200": [3.0, 0.0, 0.0, 0.01, 0.7], "3200 to 3400": [0.5, 0.0, 0.0, 0.01, 0.0]}}, "run_times": ["r²SCAN+rVV10 relaxation, perturbation theory and Allen–Feldman sums in our DFT code, 4 runs (113 to 117 atoms): 467 to 610 s each on 16 vCPUs (AMD EPYC).", "r²SCAN+rVV10 relaxation, perturbation theory with a field and Allen–Feldman sums in our DFT code, 2 runs (116 to 117 atoms): 588 to 616 s each on 16 vCPUs (AMD EPYC)."]}